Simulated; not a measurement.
{"material": "amorphous Si₇₆Al₂₄ oxynitride with 16% N", "family": "silicate glasses and oxynitrides", "design": {"base": "Si", "second": "Al", "second_percent": 24, "third": null, "third_percent": 0, "fourth": null, "fourth_percent": 0, "nitrogen": 16}, "nominal_atomic_percent": {"Al": 8.76, "N": 10.16, "O": 53.35, "Si": 27.73}, "method": "One cell of this glass, which learned potentials quenched from the melt and DFT then relaxed. One cell's values scatter about the glass's. Springs kept the hot anions from pairing. So fast a quench leaves more disorder than a real glass has, and the composition may really crystallise or unmix. VASP then calculated the cells in r²SCAN+rVV10 at one k-point, without spin. A learned potential proposes how the ions follow a strain or a field, and directions in which it slides are pinned. That can leave one cell's modulus a fifth too high. The moduli are Voigt's averages, an upper bound. Neighbours are counted within 1.32 times the cation's usual distance to its three nearest anions, and their means are over the cations. The mean bond length averages each kind of bond's median. The formation energy is from the elements' crystals and molecules, with no correction. The electrons' responses are plain r²SCAN's. The spectrum is of independent electrons on a finer mesh, with the empty bands raised by HSE06's shift. Tauc's line is fitted where α is 30,000 to 200,000 per cm, and no gap is given where it ends well below the cells' lowest transitions. The index is at 633 nm, from ε∞ in a finite field, with that spectrum's dispersion.", "check_against_measurements": {"summary": "Against measurements on dense films and bulk glasses of oxides and oxynitrides, this method's mean error, and its root-mean-square error in a change, were: density 1% low and 5% (45 cases); Young's modulus 18% low and 21% (29 cases); index 1% high and 3% (34 cases); dielectric constant κ 3% low and 37% (76 cases); Tauc gap 13% low and 23% (31 cases, and 1 with no value). Over amorphous materials of all sorts, they were 1% high and 2% for 50 bond lengths, and 1% high and 13% for 53 coordination numbers. No formation energy or thermal conductivity was compared.", "properties": {"density": {"bar": "met", "least_change_taken_as_resolved": "12%"}, "Young's modulus": {"bar": "missed, with an error in a change of 21% (23% among films), against a bar of 11% and 64% for predicting no change", "least_change_taken_as_resolved": "26%"}, "refractive index": {"bar": "missed, with an error in a change of 4.1% among films, against a bar of 3.5% and 19% for predicting no change", "least_change_taken_as_resolved": "7%"}, "dielectric constant κ": {"bar": "missed, with an error in a change of 37% (45% among films), against a bar of 15% and 90% for predicting no change", "least_change_taken_as_resolved": "45%"}, "Tauc gap": {"bar": "missed, with an error in a change of 23%, against a bar of 9% and 39% for predicting no change", "least_change_taken_as_resolved": "26%"}, "mean bond length": {"bar": "missed, with an error in a change of 2.7% among films, against a bar of 2% and 22% for predicting no change", "least_change_taken_as_resolved": "4%"}, "mean coordination number": {"bar": "missed, with an error in a change of 13% (15% among films), against a bar of 10% and 69% for predicting no change", "least_change_taken_as_resolved": "17%"}}}, "atoms_in_the_cell": {"Al": 10, "N": 10, "O": 54, "Si": 27}, "density_g_per_cm3": 2.755, "youngs_modulus_gpa": 119.478, "mean_coordination": 4.027, "mean_bond_length_angstrom": 1.688, "formation_energy_ev_per_atom": -2.656, "bulk_modulus_gpa": 83.497, "shear_modulus_gpa": 47.355, "failures": [], "structure_from_the_learned_potential": {"cubic_cell_side_angstrom": 10.708, "positions_angstrom": {"Al": [[6.757, 8.502, 8.884], [1.587, 1.626, 5.744], [6.269, 0.555, 4.88], [6.08, 9.197, 3.15], [1.467, 5.998, 2.442], [2.001, 9.668, 8.121], [3.277, 4.108, 6.757], [5.325, 5.394, 8.068], [0.789, 2.506, 0.577], [2.423, 6.589, 8.474]], "N": [[4.051, 3.71, 5.16], [10.107, 3.971, 7.473], [2.503, 3.044, 0.163], [1.646, 5.004, 8.975], [6.151, 9.85, 9.95], [5.131, 7.652, 3.387], [0.253, 9.771, 8.815], [7.246, 8.516, 7.014], [6.916, 3.69, 5.5], [1.929, 2.935, 7.055]], "O": [[8.921, 8.237, 4.486], [2.133, 4.691, 3.427], [2.781, 6.827, 4.955], [2.419, 0.114, 2.455], [4.681, 8.24, 5.949], [3.875, 5.416, 10.4], [3.645, 5.73, 7.494], [6.193, 6.007, 6.396], [9.137, 1.616, 2.479], [7.817, 7.479, 9.715], [7.004, 5.838, 3.804], [2.018, 7.954, 7.302], [8.968, 9.853, 10.697], [6.071, 6.029, 1.26], [7.088, 9.327, 1.799], [2.438, 7.667, 9.814], [9.683, 6.649, 7.983], [9.013, 5.22, 10.063], [0.64, 8.432, 5.164], [7.868, 1.246, 4.971], [0.237, 3.29, 2.028], [0.452, 0.842, 0.929], [3.858, 9.193, 0.615], [10.696, 9.635, 2.941], [1.16, 0.159, 6.826], [8.748, 5.721, 5.779], [5.055, 0.003, 3.551], [6.336, 4.889, 9.684], [6.85, 2.574, 3.041], [9.175, 3.525, 4.107], [6.932, 9.628, 4.721], [8.033, 2.994, 9.035], [10.295, 7.568, 10.35], [0.114, 2.75, 9.475], [0.097, 6.903, 3.097], [9.37, 9.902, 6.396], [2.987, 1.032, 4.929], [4.309, 0.984, 0.333], [3.481, 10.179, 8.905], [0.454, 1.868, 4.404], [3.674, 2.57, 2.591], [5.477, 7.264, 8.348], [2.55, 7.356, 1.934], [1.11, 9.226, 0.663], [7.896, 3.535, 0.887], [5.437, 1.466, 6.052], [5.173, 3.402, 0.687], [7.257, 1.029, 0.768], [3.078, 9.234, 4.255], [4.607, 4.989, 2.909], [9.524, 1.258, 7.762], [5.034, 3.703, 7.494], [1.336, 5.401, 0.818], [0.694, 5.943, 6.212]], "Si": [[5.875, 7.611, 6.768], [0.965, 10.406, 1.903], [9.939, 5.531, 6.842], [7.28, 5.31, 5.298], [10.423, 8.264, 3.825], [2.578, 8.207, 0.605], [8.188, 9.066, 5.694], [3.917, 7.911, 4.528], [9.196, 6.735, 9.527], [9.479, 2.707, 8.406], [3.536, 3.934, 3.561], [1.51, 7.304, 5.851], [7.784, 2.158, 1.764], [10.402, 9.185, 10.278], [5.391, 3.062, 5.987], [3.873, 2.423, 0.954], [7.824, 4.162, 10.133], [2.323, 4.7, 10.517], [3.37, 0.038, 3.781], [0.98, 3.692, 8.194], [10.255, 2.577, 3.282], [5.286, 4.957, 0.337], [7.797, 2.729, 4.412], [5.699, 6.15, 2.865], [4.46, 10.27, 10.223], [10.344, 10.601, 7.466], [7.383, 10.146, 0.45]]}}, "structure_relaxed_by_dft": {"cubic_cell_side_angstrom": 10.7, "positions_angstrom": {"Al": [[6.747, 8.491, 8.876], [1.591, 1.627, 5.742], [6.26, 0.55, 4.876], [6.079, 9.193, 3.139], [1.467, 5.996, 2.453], [2.009, 9.661, 8.103], [3.279, 4.106, 6.74], [5.291, 5.39, 8.092], [0.786, 2.503, 0.559], [2.419, 6.59, 8.46]], "N": [[4.075, 3.718, 5.148], [10.093, 3.971, 7.463], [2.505, 3.039, 0.143], [1.631, 5.014, 8.971], [6.152, 9.853, 9.932], [5.119, 7.651, 3.361], [0.264, 9.755, 8.802], [7.236, 8.5, 7.011], [6.937, 3.674, 5.534], [1.928, 2.941, 7.042]], "O": [[8.903, 8.235, 4.474], [2.122, 4.682, 3.437], [2.765, 6.823, 4.922], [2.416, 0.111, 2.446], [4.671, 8.204, 5.936], [3.885, 5.406, 10.365], [3.627, 5.727, 7.473], [6.187, 5.986, 6.411], [9.13, 1.617, 2.481], [7.806, 7.474, 9.716], [6.975, 5.82, 3.816], [2.029, 7.957, 7.286], [8.962, 9.86, 10.675], [6.083, 6.024, 1.256], [7.098, 9.322, 1.798], [2.432, 7.66, 9.805], [9.674, 6.644, 7.994], [9.012, 5.212, 10.068], [0.634, 8.431, 5.157], [7.871, 1.221, 4.974], [0.242, 3.286, 2.016], [0.445, 0.843, 0.922], [3.866, 9.181, 0.611], [10.678, 9.626, 2.929], [1.168, 0.16, 6.817], [8.736, 5.732, 5.78], [5.054, 0.009, 3.538], [6.34, 4.886, 9.673], [6.846, 2.572, 3.064], [9.183, 3.518, 4.118], [6.911, 9.611, 4.718], [8.03, 2.98, 9.041], [10.285, 7.567, 10.368], [0.115, 2.754, 9.465], [0.092, 6.891, 3.098], [9.364, 9.887, 6.391], [2.992, 1.051, 4.919], [4.304, 0.975, 0.342], [3.481, 10.175, 8.893], [0.462, 1.857, 4.395], [3.67, 2.568, 2.584], [5.46, 7.257, 8.352], [2.542, 7.363, 1.947], [1.117, 9.226, 0.657], [7.879, 3.539, 0.902], [5.441, 1.458, 6.06], [5.172, 3.395, 0.677], [7.242, 1.032, 0.78], [3.08, 9.242, 4.262], [4.586, 4.99, 2.87], [9.522, 1.254, 7.752], [5.016, 3.702, 7.498], [1.355, 5.403, 0.83], [0.693, 5.947, 6.214]], "Si": [[5.865, 7.593, 6.767], [0.961, 10.399, 1.897], [9.93, 5.533, 6.841], [7.27, 5.298, 5.31], [10.405, 8.258, 3.818], [2.577, 8.203, 0.605], [8.173, 9.058, 5.692], [3.909, 7.905, 4.507], [9.189, 6.73, 9.54], [9.471, 2.706, 8.392], [3.533, 3.93, 3.557], [1.51, 7.303, 5.84], [7.769, 2.159, 1.776], [10.397, 9.182, 10.267], [5.398, 3.055, 5.996], [3.868, 2.418, 0.945], [7.821, 4.154, 10.134], [2.32, 4.698, 10.503], [3.37, 0.052, 3.772], [0.981, 3.699, 8.182], [10.258, 2.576, 3.276], [5.291, 4.952, 0.336], [7.808, 2.715, 4.433], [5.689, 6.146, 2.856], [4.468, 10.263, 10.21], [10.342, 10.587, 7.456], [7.376, 10.143, 0.442]]}}, "run_times": ["melt and quench on the learned potential PET-MAD-S 1.6 (with VASP's single points, to correct its pressure), 6 runs (99 to 101 atoms): 5,389 to 7,371 s each on 4 vCPUs (AMD EPYC).", "r²SCAN+rVV10 relaxation in VASP, 6 runs (99 to 101 atoms): 190 to 765 s each on 16 vCPUs (AMD EPYC, Intel Xeon).", "r²SCAN response to a field in VASP, 4 runs (99 to 101 atoms): 608 to 1,427 s each on 16 vCPUs (AMD EPYC, Intel Xeon).", "r²SCAN+rVV10 force constants in VASP, 4 runs (99 to 101 atoms): 419 to 649 s each on 16 vCPUs (AMD EPYC, Intel Xeon).", "r²SCAN+rVV10 elastic constants in VASP, 6 runs (99 to 101 atoms): 600 to 1,413 s each on 16 vCPUs (AMD EPYC, Intel Xeon).", "HSE06 levels in VASP, 4 runs (99 to 101 atoms): 103 to 144 s each on 16 vCPUs (AMD EPYC).", "r²SCAN optical spectrum in VASP, 4 runs (99 to 101 atoms): 319 to 621 s each on 16 vCPUs (AMD EPYC).", "r²SCAN response to a field in VASP (again, by damped steps, as the Born charges had missed their sum rule) (99 atoms): 1,899 s on 16 vCPUs (AMD EPYC)."]}